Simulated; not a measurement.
{"formula": "Sc5Zr", "space_group": "Cm", "property": "orbital make-up of the electronic states", "method": {"name": "r²SCAN, with Löwdin's projections of the states", "program": "our DFT code", "known_error": "In our tests on 61 crystals, our DFT code and VASP agreed within 0.05 eV on a centre and 1 point on a share nine times in ten, but another choice of orbitals often changes a share by 10 to 60% of itself, and typically moves a centre by 0.1 eV, or by 0.3 for an early metal's d and 0.7 for a metal's p."}, "notes": ["Our DFT code projects the states on free atoms' orbitals, made orthogonal by Löwdin's method, and our own script averages over energy, so counts and shares are approximate.", "A shell's centre is the mean energy of the middle 80% of its filled states, over all its element's atoms, and its marks are the means around their 10% and 90% points. Its count includes its share of the bonds, so a formally empty shell has one too.", "Energies are from the Fermi level, and states are counted down to −17 eV. A shell may have gaps between its marks, so its centre is a mean and needn't be a level. Weight in a distant band can pull a mark far out, and the centre too.", "Densities of states are of both spins, and are converged to about 5%, except beside narrow peaks and in dips. Those at the Fermi level are averaged over about 0.1 eV, so beside a steep edge they take in its tail.", "The rest of the states lies in shells that aren't named, such as most elements' outer s, or in no orbital, as between the atoms. Most metals' empty p shells aren't projected on, so their neighbours' counts and shares take in part of that weight.", "The d shell of Sc is wide enough to take in part of the neighbours' states, so its weight in the filled states and at the Fermi level can be too high.", "The remaining notes are on the crystal's structure and ground state.", "r²SCAN can give a metal moments that are too large, or that the real one lacks, and can choose the wrong order."], "caution": "The crystal's structure or ground state is in some doubt; see the notes after the results.", "values": {"filled_shells": {"Sc 3d": {"electrons_per_atom": 1.8, "centre_eV": -0.92, "lower_mark_eV": -2.1, "upper_mark_eV": -0.2}, "Zr 4d": {"electrons_per_atom": 3.3, "centre_eV": -1.01, "lower_mark_eV": -2.1, "upper_mark_eV": -0.3}}, "states_at_the_fermi_level_per_eV_per_atom": 0.9, "mean_states_per_eV_per_atom_in_ranges_from_the_fermi_level": {"−1.5 to 0 eV": 1.26, "−0.3 to 0 eV": 1.11, "0 to 0.3 eV": 0.86, "0 to 1.5 eV": 1.52}, "shares_at_the_fermi_level_percent": {"Sc 3d": 68, "Zr 4d": 17, "the rest": 15}, "states_at_the_fermi_level_per_eV_per_atom_of_its_element": {"Sc 3d": 0.73, "Zr 4d": 0.9}}, "structure": {"cell": {"a": 11.934, "b": 3.287, "c": 7.762, "beta": 104.26}, "sites": [["Sc", "2a", 0, 0, 0], ["Sc", "2a", 0.0615, 0, 0.602], ["Sc", "2a", 0.3345, 0, 0.6593], ["Sc", "2a", 0.3897, 0, 0.2762], ["Sc", "2a", 0.7206, 0, 0.9459], ["Zr", "2a", 0.6708, 0, 0.3311]], "relaxed_in": "r²SCAN", "starting_structure": "a calculated one from the Alexandria database"}, "ground_state": {"method": "r²SCAN", "program": "our DFT code", "energy_above_hull_meV_per_atom": 9, "magnetic_order": "ferromagnetic", "kind_of_order_is_decided_in_this_method": false}, "notes_on_the_results": {"notes": ["Within 1.5 eV of the Fermi level the density of states, per eV and atom and averaged over about 0.1 eV, is highest (2.30) at +1.45 eV. Within 1.5 eV of the Fermi level it is lowest (0.82) at +0.10 eV.", "The remaining notes are on the crystal's structure and ground state.", "The magnetic order is undecided, since the lowest states are too close to rank with confidence."]}, "run_times": {"this_property": ["Our DFT code, r²SCAN single point with density of states (6 atoms, 605 k-points, 3,969-point k-mesh for the density of states, spin-polarised): 1.9 min on 16 vCPUs (AMD EPYC)."]}}